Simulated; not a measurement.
{"material": "amorphous Si₀.₈Zr₀.₂O₂ on GaN", "family": "amorphous insulators on GaN and silicon carbide", "design": {"channel": "GaN", "host": "Si", "guest": "Zr", "share": 0.2, "nitrogen": 0}, "what": "one periodic stack of amorphous Si₀.₈Zr₀.₂O₂ and GaN(0001), with two interfaces", "formula": "Ga120Zr8H18N120O89Si32", "method": "Quenched from the melt with the learned potential PET-MAD, and partly relaxed in r²SCAN with the channel's inner planes held. The barriers use this stack's line-up, HSE06 edges for the channel, and dielectric-dependent PBE0 edges for the vibrating glass. The channel is two mirrored halves, whose backs are capped with hydrogen and face each other across a gap.", "check_against_measurements": {"summary": "Barriers for holes were compared with 18 photoemission values from three groups, mostly of simple oxides on GaN. A change of insulator within one group's values was 0.63 eV off, against 1.03 eV for predicting no change, but among the metal oxides alone it was hardly better than predicting no change. Barriers for electrons failed the same check (1.6 eV off, no better than no change), and oxynitrides, the interface's own dipole and the other properties are unchecked.", "properties": {"barrier for holes": {"bar": "missed, with an error in a change of 0.63 eV, where 0.5 was allowed and predicting no change gives 1.03", "least_change_taken_as_resolved": "0.65 eV"}}, "failed": {"barrier for electrons": "an error in a change of 1.63 eV, against a bar of 0.50 and 1.60 for predicting no change"}}, "known_limit": "Against 12 measured cases on GaN and SiC, ten of this method's conduction edges were within about 0.8 eV, as often high as low. MgO's was about 3 eV too low, and that of an oxide of Al and Ti 1.5 eV too high. So a change in the barrier for electrons between insulators was no better than predicting none.", "caveats": ["By our own rule, a cell is partly crystallised if its cations' strongest Bragg peak is over half a perfect crystal's. Glassy ones have 0.15 to 0.4 of it, and some lie between.", "The hybrid's gaps of these glasses can miss those of real films by about 2 eV either way. Silica's is 9.9 eV against a measured 8.9 (Afanas'ev and Stesmans, 2000), and MgO's barriers on GaN are 2.3 eV for holes and 0.1 for electrons, against a measured 1.2 and 2.8 (Supardan and colleagues, 2019)."], "against_photoemission": "This very pair wasn't compared. In the check's SiO₂ on GaN, the barrier for holes is within 0.1 eV of the median of 2 series of measurements (whose values span 1.2 eV). This design may miss by another amount.", "quench_ps": 13.8, "partly_crystallised": false, "strongest_bragg_peak_of_the_cations": 0.379, "barriers_ev": {"electrons": 3.864, "holes": 1.963}, "r2scan_gap_at_one_k_point_ev": 2.118, "largest_force_left_ev_angstrom": 0.037, "structure_from_learned_potential": {"lattice_angstrom": [[9.567, 5.524, 0.0], [-9.567, 5.524, 0.0], [0.0, 0.0, 48.6]], "sites_fractional": [["Ga", 0.0034, 0.5043, 0.5769], ["Ga", 0.1701, 0.8344, 0.5805], ["Ga", 0.0032, 0.0015, 0.5722], ["Ga", 0.1829, 0.3456, 0.5754], ["Ga", 0.3289, 0.6704, 0.5766], ["Ga", 0.3322, 0.1694, 0.5787], ["Ga", 0.4921, 0.507, 0.5785], ["Ga", 0.656, 0.8159, 0.5781], ["Ga", 0.5029, 0.0045, 0.5704], ["Ga", 0.6747, 0.3387, 0.5799], ["Ga", 0.8373, 0.6693, 0.5814], ["Ga", 0.8339, 0.167, 0.5788], ["N", 0.1656, 0.672, 0.5624], ["N", 0.3342, 0.0016, 0.5642], ["N", 0.1667, 0.1701, 0.5633], ["N", 0.3373, 0.5138, 0.5609], ["N", 0.5023, 0.8368, 0.5642], ["N", 0.5033, 0.3365, 0.567], ["N", 0.6714, 0.6614, 0.5639], ["N", 0.8281, 0.9931, 0.5669], ["N", 0.6705, 0.1716, 0.5636], ["N", 0.8352, 0.5049, 0.565], ["N", 0.0035, 0.8349, 0.5656], ["N", 0.0043, 0.332, 0.5655], ["Ga", 0.1665, 0.6674, 0.5237], ["Ga", 0.3309, 0.9992, 0.5237], ["Ga", 0.1679, 0.1682, 0.5231], ["Ga", 0.3346, 0.5021, 0.5224], ["Ga", 0.4997, 0.8316, 0.5233], ["Ga", 0.5013, 0.3343, 0.5255], ["Ga", 0.6678, 0.6649, 0.5243], ["Ga", 0.8312, 0.9989, 0.5242], ["Ga", 0.6685, 0.1695, 0.5233], ["Ga", 0.8335, 0.5014, 0.5249], ["Ga", 0.0002, 0.8306, 0.5245], ["Ga", 0.0011, 0.334, 0.5246], ["N", 0.0, 0.5, 0.5107], ["N", 0.1667, 0.8333, 0.5107], ["N", 0.0, 0.0, 0.5107], ["N", 0.1667, 0.3333, 0.5107], ["N", 0.3333, 0.6667, 0.5107], ["N", 0.3333, 0.1667, 0.5107], ["N", 0.5, 0.5, 0.5107], ["N", 0.6667, 0.8333, 0.5107], ["N", 0.5, 0.0, 0.5107], ["N", 0.6667, 0.3333, 0.5107], ["N", 0.8333, 0.6667, 0.5107], ["N", 0.8333, 0.1667, 0.5107], ["Ga", 0.0, 0.5, 0.4704], ["Ga", 0.1667, 0.8333, 0.4704], ["Ga", 0.0, 0.0, 0.4704], ["Ga", 0.1667, 0.3333, 0.4704], ["Ga", 0.3333, 0.6667, 0.4704], ["Ga", 0.3333, 0.1667, 0.4704], ["Ga", 0.5, 0.5, 0.4704], ["Ga", 0.6667, 0.8333, 0.4704], ["Ga", 0.5, 0.0, 0.4704], ["Ga", 0.6667, 0.3333, 0.4704], ["Ga", 0.8333, 0.6667, 0.4704], ["Ga", 0.8333, 0.1667, 0.4704], ["N", 0.1667, 0.6667, 0.4573], ["N", 0.3333, 1.0, 0.4573], ["N", 0.1667, 0.1667, 0.4573], ["N", 0.3333, 0.5, 0.4573], ["N", 0.5, 0.8333, 0.4573], ["N", 0.5, 0.3333, 0.4573], ["N", 0.6667, 0.6667, 0.4573], ["N", 0.8333, 1.0, 0.4573], ["N", 0.6667, 0.1667, 0.4573], ["N", 0.8333, 0.5, 0.4573], ["N", 0.0, 0.8333, 0.4573], ["N", 1.0, 0.3333, 0.4573], ["Ga", 0.1667, 0.6667, 0.417], ["Ga", 0.3333, 1.0, 0.417], ["Ga", 0.1667, 0.1667, 0.417], ["Ga", 0.3333, 0.5, 0.417], ["Ga", 0.5, 0.8333, 0.417], ["Ga", 0.5, 0.3333, 0.417], ["Ga", 0.6667, 0.6667, 0.417], ["Ga", 0.8333, 1.0, 0.417], ["Ga", 0.6667, 0.1667, 0.417], ["Ga", 0.8333, 0.5, 0.417], ["Ga", 0.0, 0.8333, 0.417], ["Ga", 1.0, 0.3333, 0.417], ["N", 0.0, 0.5, 0.4038], ["N", 0.1667, 0.8333, 0.4038], ["N", 0.0, 0.0, 0.4038], ["N", 0.1667, 0.3333, 0.4038], ["N", 0.3333, 0.6667, 0.4038], ["N", 0.3333, 0.1667, 0.4038], ["N", 0.5, 0.5, 0.4038], ["N", 0.6667, 0.8333, 0.4038], ["N", 0.5, 0.0, 0.4038], ["N", 0.6667, 0.3333, 0.4038], ["N", 0.8333, 0.6667, 0.4038], ["N", 0.8333, 0.1667, 0.4038], ["Ga", 0.0, 0.5, 0.3636], ["Ga", 0.1667, 0.8333, 0.3636], ["Ga", 0.0, 0.0, 0.3636], ["Ga", 0.1667, 0.3333, 0.3636], ["Ga", 0.3333, 0.6667, 0.3636], ["Ga", 0.3333, 0.1667, 0.3636], ["Ga", 0.5, 0.5, 0.3636], ["Ga", 0.6667, 0.8333, 0.3636], ["Ga", 0.5, 0.0, 0.3636], ["Ga", 0.6667, 0.3333, 0.3636], ["Ga", 0.8333, 0.6667, 0.3636], ["Ga", 0.8333, 0.1667, 0.3636], ["N", 0.1667, 0.6667, 0.3504], ["N", 0.3333, 1.0, 0.3504], ["N", 0.1667, 0.1667, 0.3504], ["N", 0.3333, 0.5, 0.3504], ["N", 0.5, 0.8333, 0.3504], ["N", 0.5, 0.3333, 0.3504], ["N", 0.6667, 0.6667, 0.3504], ["N", 0.8333, 1.0, 0.3504], ["N", 0.6667, 0.1667, 0.3504], ["N", 0.8333, 0.5, 0.3504], ["N", 0.0, 0.8333, 0.3504], ["N", 1.0, 0.3333, 0.3504], ["H", 0.3333, 1.0, 0.3294], ["H", 0.1667, 0.1667, 0.3294], ["H", 0.3333, 0.5, 0.3294], ["H", 0.5, 0.8333, 0.3294], ["H", 0.6667, 0.6667, 0.3294], ["H", 0.6667, 0.1667, 0.3294], ["H", 0.8333, 0.5, 0.3294], ["H", 0.0, 0.8333, 0.3294], ["H", 1.0, 0.3333, 0.3294], ["Ga", 0.9953, 0.4979, 0.9997], ["Ga", 0.1625, 0.8343, 0.9994], ["Ga", 0.9991, 0.9972, 0.0013], ["Ga", 0.1635, 0.328, 0.998], ["Ga", 0.3254, 0.668, 0.9982], ["Ga", 0.3315, 0.1655, 0.0039], ["Ga", 0.4948, 0.4991, 0.0043], ["Ga", 0.6637, 0.8296, 0.0008], ["Ga", 0.5052, 0.9997, 0.0006], ["Ga", 0.6609, 0.3306, 0.0006], ["Ga", 0.8271, 0.6658, 0.9977], ["Ga", 0.833, 0.1647, 0.9996], ["N", 0.1605, 0.6668, 0.0129], ["N", 0.3345, 0.9974, 0.0126], ["N", 0.164, 0.1653, 0.0147], ["N", 0.324, 0.5002, 0.0122], ["N", 0.4961, 0.8267, 0.0133], ["N", 0.4963, 0.331, 0.016], ["N", 0.6655, 0.6671, 0.0138], ["N", 0.831, 0.9954, 0.0134], ["N", 0.6686, 0.1684, 0.0137], ["N", 0.828, 0.5004, 0.0121], ["N", 0.9951, 0.8279, 0.013], ["N", 0.9991, 0.3316, 0.0122], ["Ga", 0.166, 0.6666, 0.0529], ["Ga", 0.3336, 0.9989, 0.0534], ["Ga", 0.1661, 0.1672, 0.0541], ["Ga", 0.3305, 0.5, 0.0529], ["Ga", 0.4992, 0.8316, 0.0533], ["Ga", 0.5003, 0.3329, 0.0549], ["Ga", 0.668, 0.6677, 0.0538], ["Ga", 0.8331, 0.9995, 0.0535], ["Ga", 0.6674, 0.1672, 0.0534], ["Ga", 0.8327, 0.5006, 0.0527], ["Ga", 0.9993, 0.832, 0.0531], ["Ga", 0.0002, 0.333, 0.0527], ["N", 0.0, 0.5, 0.0666], ["N", 0.1667, 0.8333, 0.0666], ["N", 0.0, 0.0, 0.0666], ["N", 0.1667, 0.3333, 0.0666], ["N", 0.3333, 0.6667, 0.0666], ["N", 0.3333, 0.1667, 0.0666], ["N", 0.5, 0.5, 0.0666], ["N", 0.6667, 0.8333, 0.0666], ["N", 0.5, 0.0, 0.0666], ["N", 0.6667, 0.3333, 0.0666], ["N", 0.8333, 0.6667, 0.0666], ["N", 0.8333, 0.1667, 0.0666], ["Ga", 0.0, 0.5, 0.1069], ["Ga", 0.1667, 0.8333, 0.1069], ["Ga", 0.0, 0.0, 0.1069], ["Ga", 0.1667, 0.3333, 0.1069], ["Ga", 0.3333, 0.6667, 0.1069], ["Ga", 0.3333, 0.1667, 0.1069], ["Ga", 0.5, 0.5, 0.1069], ["Ga", 0.6667, 0.8333, 0.1069], ["Ga", 0.5, 0.0, 0.1069], ["Ga", 0.6667, 0.3333, 0.1069], ["Ga", 0.8333, 0.6667, 0.1069], ["Ga", 0.8333, 0.1667, 0.1069], ["N", 0.1667, 0.6667, 0.1201], ["N", 0.3333, 1.0, 0.1201], ["N", 0.1667, 0.1667, 0.1201], ["N", 0.3333, 0.5, 0.1201], ["N", 0.5, 0.8333, 0.1201], ["N", 0.5, 0.3333, 0.1201], ["N", 0.6667, 0.6667, 0.1201], ["N", 0.8333, 1.0, 0.1201], ["N", 0.6667, 0.1667, 0.1201], ["N", 0.8333, 0.5, 0.1201], ["N", 0.0, 0.8333, 0.1201], ["N", 1.0, 0.3333, 0.1201], ["Ga", 0.1667, 0.6667, 0.1603], ["Ga", 0.3333, 1.0, 0.1603], ["Ga", 0.1667, 0.1667, 0.1603], ["Ga", 0.3333, 0.5, 0.1603], ["Ga", 0.5, 0.8333, 0.1603], ["Ga", 0.5, 0.3333, 0.1603], ["Ga", 0.6667, 0.6667, 0.1603], ["Ga", 0.8333, 1.0, 0.1603], ["Ga", 0.6667, 0.1667, 0.1603], ["Ga", 0.8333, 0.5, 0.1603], ["Ga", 0.0, 0.8333, 0.1603], ["Ga", 1.0, 0.3333, 0.1603], ["N", 0.0, 0.5, 0.1735], ["N", 0.1667, 0.8333, 0.1735], ["N", 0.0, 0.0, 0.1735], ["N", 0.1667, 0.3333, 0.1735], ["N", 0.3333, 0.6667, 0.1735], ["N", 0.3333, 0.1667, 0.1735], ["N", 0.5, 0.5, 0.1735], ["N", 0.6667, 0.8333, 0.1735], ["N", 0.5, 0.0, 0.1735], ["N", 0.6667, 0.3333, 0.1735], ["N", 0.8333, 0.6667, 0.1735], ["N", 0.8333, 0.1667, 0.1735], ["Ga", 0.0, 0.5, 0.2138], ["Ga", 0.1667, 0.8333, 0.2138], ["Ga", 0.0, 0.0, 0.2138], ["Ga", 0.1667, 0.3333, 0.2138], ["Ga", 0.3333, 0.6667, 0.2138], ["Ga", 0.3333, 0.1667, 0.2138], ["Ga", 0.5, 0.5, 0.2138], ["Ga", 0.6667, 0.8333, 0.2138], ["Ga", 0.5, 0.0, 0.2138], ["Ga", 0.6667, 0.3333, 0.2138], ["Ga", 0.8333, 0.6667, 0.2138], ["Ga", 0.8333, 0.1667, 0.2138], ["N", 0.1667, 0.6667, 0.2269], ["N", 0.3333, 1.0, 0.2269], ["N", 0.1667, 0.1667, 0.2269], ["N", 0.3333, 0.5, 0.2269], ["N", 0.5, 0.8333, 0.2269], ["N", 0.5, 0.3333, 0.2269], ["N", 0.6667, 0.6667, 0.2269], ["N", 0.8333, 1.0, 0.2269], ["N", 0.6667, 0.1667, 0.2269], ["N", 0.8333, 0.5, 0.2269], ["N", 0.0, 0.8333, 0.2269], ["N", 1.0, 0.3333, 0.2269], ["H", 0.3333, 1.0, 0.2479], ["H", 0.1667, 0.1667, 0.2479], ["H", 0.3333, 0.5, 0.2479], ["H", 0.5, 0.8333, 0.2479], ["H", 0.6667, 0.6667, 0.2479], ["H", 0.6667, 0.1667, 0.2479], ["H", 0.8333, 0.5, 0.2479], ["H", 0.0, 0.8333, 0.2479], ["H", 1.0, 0.3333, 0.2479], ["O", 0.0123, 0.305, 0.8357], ["Si", 0.1755, 0.4413, 0.7566], ["Si", 0.7672, 0.2521, 0.6349], ["O", 0.2949, 0.6519, 0.6129], ["Si", 0.1574, 0.6493, 0.6264], ["Si", 0.0008, 0.5007, 0.9308], ["O", 0.7139, 0.3388, 0.6164], ["O", 0.9069, 0.3239, 0.6556], ["O", 0.1708, 0.0005, 0.8183], ["Si", 0.682, 0.9971, 0.9506], ["Zr", 0.8747, 0.9024, 0.865], ["O", 0.2166, 0.2514, 0.8312], ["O", 0.6795, 0.8392, 0.9583], ["O", 0.5521, 0.6871, 0.6071], ["O", 0.2227, 0.9001, 0.8862], ["O", 0.9122, 0.4178, 0.7997], ["O", 0.18, 0.314, 0.7398], ["O", 0.8478, 0.7114, 0.6184], ["O", 0.501, 0.4834, 0.9679], ["Si", 0.2482, 0.7778, 0.9431], ["Si", 0.1699, 0.1515, 0.9513], ["O", 0.5475, 0.8038, 0.7907], ["Si", 0.2923, 0.1651, 0.8225], ["Si", 0.2733, 0.1078, 0.6436], ["O", 0.5464, 0.9813, 0.9654], ["O", 0.326, 0.5831, 0.7651], ["O", 0.3383, 0.2742, 0.6501], ["O", 0.2273, 0.6257, 0.8782], ["O", 0.9691, 0.7894, 0.8815], ["O", 0.9345, 0.496, 0.8656], ["Zr", 0.7506, 0.9389, 0.7981], ["O", 0.3752, 0.2333, 0.7944], ["O", 0.1542, 0.7629, 0.8301], ["O", 0.0506, 0.0055, 0.9651], ["Si", 0.5156, 0.2747, 0.777], ["O", 0.7354, 0.9218, 0.7073], ["Si", 0.011, 0.2628, 0.6594], ["O", 0.0981, 0.6786, 0.9234], ["O", 0.823, 0.1222, 0.9632], ["O", 0.1741, 0.8509, 0.9606], ["Si", 0.9864, 0.9991, 0.6745], ["O", 0.2532, 0.0845, 0.6109], ["O", 0.9279, 0.0937, 0.6605], ["O", 0.0997, 0.3611, 0.7848], ["Si", 0.8107, 0.3678, 0.8826], ["O", 0.8187, 0.6986, 0.96], ["O", 0.8125, 0.9284, 0.7616], ["Si", 0.675, 0.0403, 0.886], ["O", 0.298, 0.6903, 0.9611], ["O", 0.6461, 0.1643, 0.657], ["O", 0.0929, 0.4902, 0.7368], ["O", 0.2587, 0.8975, 0.7812], ["O", 0.1037, 0.4489, 0.9191], ["O", 0.9863, 0.7386, 0.7912], ["O", 0.9763, 0.4883, 0.9629], ["Zr", 0.5322, 0.8369, 0.6956], ["Si", 0.7409, 0.8398, 0.7341], ["O", 0.3332, 0.1955, 0.9645], ["Si", 0.494, 0.2772, 0.8735], ["O", 0.8388, 0.5087, 0.7407], ["O", 0.0166, 0.5183, 0.6135], ["O", 0.6783, 0.0043, 0.9181], ["Si", 0.4123, 0.2082, 0.7212], ["Si", 0.3867, 0.9841, 0.7602], ["O", 0.7844, 0.2072, 0.8813], ["O", 0.1238, 0.0255, 0.6582], ["O", 0.381, 0.5293, 0.6491], ["Si", 0.9629, 0.3055, 0.8042], ["O", 0.4095, 0.1931, 0.846], ["O", 0.3677, 0.9003, 0.9244], ["O", 0.5673, 0.7427, 0.7393], ["Si", 0.153, 0.2346, 0.7107], ["O", 0.4815, 0.4202, 0.8765], ["Si", 0.1044, 0.2526, 0.8521], ["O", 0.1079, 0.3231, 0.6883], ["Si", 0.8055, 0.6891, 0.6507], ["Si", 0.2959, 0.378, 0.6356], ["O", 0.7946, 0.149, 0.6151], ["Si", 0.3856, 0.9872, 0.8957], ["Zr", 0.056, 0.881, 0.9197], ["O", 0.0349, 0.0694, 0.7056], ["O", 0.4666, 0.3621, 0.9239], ["Zr", 0.8539, 0.5335, 0.78], ["O", 0.8525, 0.4257, 0.9146], ["O", 0.0178, 0.0954, 0.8648], ["O", 0.512, 0.9878, 0.8784], ["O", 0.6071, 0.3087, 0.9645], ["O", 0.3762, 0.0606, 0.6566], ["O", 0.6618, 0.346, 0.8726], ["O", 0.8851, 0.8321, 0.6711], ["Si", 0.2203, 0.4958, 0.8948], ["O", 0.1564, 0.6233, 0.6589], ["O", 0.5164, 0.1244, 0.7747], ["Zr", 0.0981, 0.6952, 0.8672], ["O", 0.3719, 0.5397, 0.9081], ["O", 0.165, 0.7956, 0.6169], ["O", 0.6323, 0.6356, 0.917], ["O", 0.1276, 0.3167, 0.6349], ["O", 0.6523, 0.4074, 0.7894], ["O", 0.4909, 0.3164, 0.7461], ["Zr", 0.1552, 0.5879, 0.699], ["Si", 0.1379, 0.8492, 0.8044], ["O", 0.434, 0.1525, 0.897], ["O", 0.3418, 0.05, 0.7346], ["O", 0.8653, 0.8692, 0.9188], ["O", 0.4295, 0.8674, 0.7511], ["O", 0.1565, 0.283, 0.961], ["O", 0.1645, 0.0892, 0.9206], ["O", 0.7202, 0.9433, 0.8696], ["O", 0.4946, 0.9881, 0.6949], ["O", 0.8055, 0.7418, 0.7286], ["O", 0.5348, 0.804, 0.6558], ["Si", 0.512, 0.1142, 0.6759], ["O", 0.1796, 0.3586, 0.8769], ["Si", 0.742, 0.7519, 0.9386], ["Si", 0.4575, 0.7418, 0.7625], ["Si", 0.4898, 0.4956, 0.9061], ["O", 0.2989, 0.2367, 0.7061], ["O", 0.827, 0.5804, 0.6694], ["O", 0.5254, 0.2329, 0.6975], ["Zr", 0.8788, 0.6372, 0.709], ["Si", 0.5241, 0.671, 0.6405], ["O", 0.8273, 0.8643, 0.8261], ["Si", 0.4883, 0.3427, 0.9555], ["O", 0.3297, 0.3799, 0.6029], ["O", 0.6421, 0.642, 0.6535], ["O", 0.3501, 0.6739, 0.7056], ["O", 0.0771, 0.7091, 0.7084], ["O", 0.8384, 0.1445, 0.7996]]}, "structure_after_r2scan": {"lattice_angstrom": [[9.567, 5.524, 0.0], [-9.567, 5.524, 0.0], [0.0, 0.0, 48.6]], "sites_fractional": [["Ga", 0.0042, 0.5026, 0.577], ["Ga", 0.1715, 0.8328, 0.5806], ["Ga", 0.0078, 0.0013, 0.5736], ["Ga", 0.1838, 0.3441, 0.5756], ["Ga", 0.3298, 0.6679, 0.5769], ["Ga", 0.3293, 0.1678, 0.5786], ["Ga", 0.4948, 0.5057, 0.5786], ["Ga", 0.6579, 0.8141, 0.5785], ["Ga", 0.5045, 0.0033, 0.5711], ["Ga", 0.6758, 0.3351, 0.5801], ["Ga", 0.8394, 0.6678, 0.581], ["Ga", 0.8355, 0.1641, 0.5781], ["N", 0.1672, 0.6704, 0.5624], ["N", 0.3357, 0.0011, 0.5647], ["N", 0.1672, 0.1703, 0.5626], ["N", 0.3392, 0.5121, 0.5612], ["N", 0.5035, 0.8348, 0.5647], ["N", 0.5045, 0.3337, 0.5671], ["N", 0.6737, 0.6608, 0.5638], ["N", 0.8312, 0.9908, 0.5667], ["N", 0.672, 0.1694, 0.5634], ["N", 0.8357, 0.5022, 0.5651], ["N", 0.0056, 0.8337, 0.5655], ["N", 0.0055, 0.3312, 0.5654], ["Ga", 0.1667, 0.6672, 0.5238], ["Ga", 0.3313, 0.9993, 0.524], ["Ga", 0.1674, 0.168, 0.5229], ["Ga", 0.3346, 0.5019, 0.5227], ["Ga", 0.4998, 0.8315, 0.5237], ["Ga", 0.5015, 0.3339, 0.5257], ["Ga", 0.668, 0.6649, 0.5243], ["Ga", 0.832, 0.9983, 0.5246], ["Ga", 0.6684, 0.1693, 0.5234], ["Ga", 0.8334, 0.501, 0.525], ["Ga", 0.0004, 0.8309, 0.5246], ["Ga", 0.0014, 0.334, 0.5246], ["N", 0.0, 0.5, 0.5107], ["N", 0.1667, 0.8333, 0.5107], ["N", 0.0, 0.0, 0.5107], ["N", 0.1667, 0.3333, 0.5107], ["N", 0.3333, 0.6667, 0.5107], ["N", 0.3333, 0.1667, 0.5107], ["N", 0.5, 0.5, 0.5107], ["N", 0.6667, 0.8333, 0.5107], ["N", 0.5, 0.0, 0.5107], ["N", 0.6667, 0.3333, 0.5107], ["N", 0.8333, 0.6667, 0.5107], ["N", 0.8333, 0.1667, 0.5107], ["Ga", 0.0, 0.5, 0.4704], ["Ga", 0.1667, 0.8333, 0.4704], ["Ga", 0.0, 0.0, 0.4704], ["Ga", 0.1667, 0.3333, 0.4704], ["Ga", 0.3333, 0.6667, 0.4704], ["Ga", 0.3333, 0.1667, 0.4704], ["Ga", 0.5, 0.5, 0.4704], ["Ga", 0.6667, 0.8333, 0.4704], ["Ga", 0.5, 0.0, 0.4704], ["Ga", 0.6667, 0.3333, 0.4704], ["Ga", 0.8333, 0.6667, 0.4704], ["Ga", 0.8333, 0.1667, 0.4704], ["N", 0.1667, 0.6667, 0.4573], ["N", 0.3333, 1.0, 0.4573], ["N", 0.1667, 0.1667, 0.4573], ["N", 0.3333, 0.5, 0.4573], ["N", 0.5, 0.8333, 0.4573], ["N", 0.5, 0.3333, 0.4573], ["N", 0.6667, 0.6667, 0.4573], ["N", 0.8333, 1.0, 0.4573], ["N", 0.6667, 0.1667, 0.4573], ["N", 0.8333, 0.5, 0.4573], ["N", 0.0, 0.8333, 0.4573], ["N", 1.0, 0.3333, 0.4573], ["Ga", 0.1667, 0.6667, 0.417], ["Ga", 0.3333, 1.0, 0.417], ["Ga", 0.1667, 0.1667, 0.417], ["Ga", 0.3333, 0.5, 0.417], ["Ga", 0.5, 0.8333, 0.417], ["Ga", 0.5, 0.3333, 0.417], ["Ga", 0.6667, 0.6667, 0.417], ["Ga", 0.8333, 1.0, 0.417], ["Ga", 0.6667, 0.1667, 0.417], ["Ga", 0.8333, 0.5, 0.417], ["Ga", 0.0, 0.8333, 0.417], ["Ga", 1.0, 0.3333, 0.417], ["N", 0.0, 0.5, 0.4038], ["N", 0.1667, 0.8333, 0.4038], ["N", 0.0, 0.0, 0.4038], ["N", 0.1667, 0.3333, 0.4038], ["N", 0.3333, 0.6667, 0.4038], ["N", 0.3333, 0.1667, 0.4038], ["N", 0.5, 0.5, 0.4038], ["N", 0.6667, 0.8333, 0.4038], ["N", 0.5, 0.0, 0.4038], ["N", 0.6667, 0.3333, 0.4038], ["N", 0.8333, 0.6667, 0.4038], ["N", 0.8333, 0.1667, 0.4038], ["Ga", 0.0, 0.5, 0.3636], ["Ga", 0.1667, 0.8333, 0.3636], ["Ga", 0.0, 0.0, 0.3636], ["Ga", 0.1667, 0.3333, 0.3636], ["Ga", 0.3333, 0.6667, 0.3636], ["Ga", 0.3333, 0.1667, 0.3636], ["Ga", 0.5, 0.5, 0.3636], ["Ga", 0.6667, 0.8333, 0.3636], ["Ga", 0.5, 0.0, 0.3636], ["Ga", 0.6667, 0.3333, 0.3636], ["Ga", 0.8333, 0.6667, 0.3636], ["Ga", 0.8333, 0.1667, 0.3636], ["N", 0.1667, 0.6667, 0.3504], ["N", 0.3333, 1.0, 0.3504], ["N", 0.1667, 0.1667, 0.3504], ["N", 0.3333, 0.5, 0.3504], ["N", 0.5, 0.8333, 0.3504], ["N", 0.5, 0.3333, 0.3504], ["N", 0.6667, 0.6667, 0.3504], ["N", 0.8333, 1.0, 0.3504], ["N", 0.6667, 0.1667, 0.3504], ["N", 0.8333, 0.5, 0.3504], ["N", 0.0, 0.8333, 0.3504], ["N", 1.0, 0.3333, 0.3504], ["H", 0.3333, 1.0, 0.3294], ["H", 0.1667, 0.1667, 0.3294], ["H", 0.3333, 0.5, 0.3294], ["H", 0.5, 0.8333, 0.3294], ["H", 0.6667, 0.6667, 0.3294], ["H", 0.6667, 0.1667, 0.3294], ["H", 0.8333, 0.5, 0.3294], ["H", 0.0, 0.8333, 0.3294], ["H", 1.0, 0.3333, 0.3294], ["Ga", 0.9955, 0.4993, 0.9993], ["Ga", 0.1624, 0.8349, 0.9992], ["Ga", 0.9997, 0.9988, 0.0013], ["Ga", 0.1639, 0.3299, 0.9979], ["Ga", 0.326, 0.6702, 0.9978], ["Ga", 0.3319, 0.167, 0.0036], ["Ga", 0.4953, 0.5009, 0.004], ["Ga", 0.6642, 0.8318, 0.0005], ["Ga", 0.5054, 0.0015, 0.0003], ["Ga", 0.6611, 0.332, 0.0001], ["Ga", 0.8278, 0.6685, 0.9972], ["Ga", 0.8331, 0.1662, 0.9994], ["N", 0.161, 0.6678, 0.0127], ["N", 0.3345, 0.9988, 0.0123], ["N", 0.1649, 0.167, 0.0146], ["N", 0.3247, 0.5022, 0.012], ["N", 0.4968, 0.8287, 0.0131], ["N", 0.4967, 0.3326, 0.0157], ["N", 0.6663, 0.6691, 0.0135], ["N", 0.8316, 0.9972, 0.0132], ["N", 0.6689, 0.1701, 0.0135], ["N", 0.8284, 0.5023, 0.0116], ["N", 0.9956, 0.8295, 0.0128], ["N", 0.9994, 0.3331, 0.012], ["Ga", 0.166, 0.6667, 0.0528], ["Ga", 0.3336, 0.9991, 0.0532], ["Ga", 0.1662, 0.1674, 0.054], ["Ga", 0.3304, 0.5003, 0.0528], ["Ga", 0.4992, 0.8318, 0.0532], ["Ga", 0.5003, 0.333, 0.0547], ["Ga", 0.6682, 0.668, 0.0536], ["Ga", 0.8331, 0.9998, 0.0534], ["Ga", 0.6674, 0.1676, 0.0533], ["Ga", 0.8326, 0.5009, 0.0524], ["Ga", 0.9992, 0.8321, 0.053], ["Ga", 0.0002, 0.3332, 0.0526], ["N", 0.0, 0.5, 0.0666], ["N", 0.1667, 0.8333, 0.0666], ["N", 0.0, 0.0, 0.0666], ["N", 0.1667, 0.3333, 0.0666], ["N", 0.3333, 0.6667, 0.0666], ["N", 0.3333, 0.1667, 0.0666], ["N", 0.5, 0.5, 0.0666], ["N", 0.6667, 0.8333, 0.0666], ["N", 0.5, 0.0, 0.0666], ["N", 0.6667, 0.3333, 0.0666], ["N", 0.8333, 0.6667, 0.0666], ["N", 0.8333, 0.1667, 0.0666], ["Ga", 0.0, 0.5, 0.1069], ["Ga", 0.1667, 0.8333, 0.1069], ["Ga", 0.0, 0.0, 0.1069], ["Ga", 0.1667, 0.3333, 0.1069], ["Ga", 0.3333, 0.6667, 0.1069], ["Ga", 0.3333, 0.1667, 0.1069], ["Ga", 0.5, 0.5, 0.1069], ["Ga", 0.6667, 0.8333, 0.1069], ["Ga", 0.5, 0.0, 0.1069], ["Ga", 0.6667, 0.3333, 0.1069], ["Ga", 0.8333, 0.6667, 0.1069], ["Ga", 0.8333, 0.1667, 0.1069], ["N", 0.1667, 0.6667, 0.1201], ["N", 0.3333, 1.0, 0.1201], ["N", 0.1667, 0.1667, 0.1201], ["N", 0.3333, 0.5, 0.1201], ["N", 0.5, 0.8333, 0.1201], ["N", 0.5, 0.3333, 0.1201], ["N", 0.6667, 0.6667, 0.1201], ["N", 0.8333, 1.0, 0.1201], ["N", 0.6667, 0.1667, 0.1201], ["N", 0.8333, 0.5, 0.1201], ["N", 0.0, 0.8333, 0.1201], ["N", 1.0, 0.3333, 0.1201], ["Ga", 0.1667, 0.6667, 0.1603], ["Ga", 0.3333, 1.0, 0.1603], ["Ga", 0.1667, 0.1667, 0.1603], ["Ga", 0.3333, 0.5, 0.1603], ["Ga", 0.5, 0.8333, 0.1603], ["Ga", 0.5, 0.3333, 0.1603], ["Ga", 0.6667, 0.6667, 0.1603], ["Ga", 0.8333, 1.0, 0.1603], ["Ga", 0.6667, 0.1667, 0.1603], ["Ga", 0.8333, 0.5, 0.1603], ["Ga", 0.0, 0.8333, 0.1603], ["Ga", 1.0, 0.3333, 0.1603], ["N", 0.0, 0.5, 0.1735], ["N", 0.1667, 0.8333, 0.1735], ["N", 0.0, 0.0, 0.1735], ["N", 0.1667, 0.3333, 0.1735], ["N", 0.3333, 0.6667, 0.1735], ["N", 0.3333, 0.1667, 0.1735], ["N", 0.5, 0.5, 0.1735], ["N", 0.6667, 0.8333, 0.1735], ["N", 0.5, 0.0, 0.1735], ["N", 0.6667, 0.3333, 0.1735], ["N", 0.8333, 0.6667, 0.1735], ["N", 0.8333, 0.1667, 0.1735], ["Ga", 0.0, 0.5, 0.2138], ["Ga", 0.1667, 0.8333, 0.2138], ["Ga", 0.0, 0.0, 0.2138], ["Ga", 0.1667, 0.3333, 0.2138], ["Ga", 0.3333, 0.6667, 0.2138], ["Ga", 0.3333, 0.1667, 0.2138], ["Ga", 0.5, 0.5, 0.2138], ["Ga", 0.6667, 0.8333, 0.2138], ["Ga", 0.5, 0.0, 0.2138], ["Ga", 0.6667, 0.3333, 0.2138], ["Ga", 0.8333, 0.6667, 0.2138], ["Ga", 0.8333, 0.1667, 0.2138], ["N", 0.1667, 0.6667, 0.2269], ["N", 0.3333, 1.0, 0.2269], ["N", 0.1667, 0.1667, 0.2269], ["N", 0.3333, 0.5, 0.2269], ["N", 0.5, 0.8333, 0.2269], ["N", 0.5, 0.3333, 0.2269], ["N", 0.6667, 0.6667, 0.2269], ["N", 0.8333, 1.0, 0.2269], ["N", 0.6667, 0.1667, 0.2269], ["N", 0.8333, 0.5, 0.2269], ["N", 0.0, 0.8333, 0.2269], ["N", 1.0, 0.3333, 0.2269], ["H", 0.3333, 1.0, 0.2479], ["H", 0.1667, 0.1667, 0.2479], ["H", 0.3333, 0.5, 0.2479], ["H", 0.5, 0.8333, 0.2479], ["H", 0.6667, 0.6667, 0.2479], ["H", 0.6667, 0.1667, 0.2479], ["H", 0.8333, 0.5, 0.2479], ["H", 0.0, 0.8333, 0.2479], ["H", 1.0, 0.3333, 0.2479], ["O", 0.0097, 0.3033, 0.8346], ["Si", 0.1673, 0.4272, 0.7551], ["Si", 0.7664, 0.2384, 0.6347], ["O", 0.2936, 0.6411, 0.6131], ["Si", 0.159, 0.6446, 0.6265], ["Si", 0.9997, 0.503, 0.9301], ["O", 0.7122, 0.326, 0.6167], ["O", 0.9065, 0.3093, 0.6551], ["O", 0.1706, 0.9967, 0.8173], ["Si", 0.6804, 0.001, 0.9502], ["Zr", 0.8696, 0.9022, 0.8661], ["O", 0.2107, 0.2464, 0.8298], ["O", 0.6775, 0.8426, 0.9582], ["O", 0.5561, 0.6802, 0.6076], ["O", 0.2211, 0.9035, 0.8851], ["O", 0.9084, 0.4137, 0.7986], ["O", 0.1765, 0.3022, 0.7385], ["O", 0.8585, 0.7065, 0.6183], ["O", 0.5007, 0.4856, 0.9675], ["Si", 0.247, 0.7813, 0.9427], ["Si", 0.1692, 0.1543, 0.9509], ["O", 0.5348, 0.7907, 0.7918], ["Si", 0.2887, 0.1622, 0.8213], ["Si", 0.2628, 0.0911, 0.6416], ["O", 0.5449, 0.9865, 0.9648], ["O", 0.3167, 0.5686, 0.7644], ["O", 0.3197, 0.2543, 0.6497], ["O", 0.2259, 0.6271, 0.8775], ["O", 0.9665, 0.7902, 0.883], ["O", 0.9313, 0.4992, 0.8653], ["Zr", 0.7356, 0.9305, 0.8013], ["O", 0.3676, 0.2251, 0.7925], ["O", 0.1491, 0.7589, 0.8299], ["O", 0.0497, 0.0086, 0.9648], ["Si", 0.5068, 0.2575, 0.7755], ["O", 0.7262, 0.9309, 0.7119], ["Si", 0.0153, 0.2538, 0.6579], ["O", 0.0989, 0.6804, 0.9227], ["O", 0.8215, 0.126, 0.9628], ["O", 0.1685, 0.8494, 0.9605], ["Si", 0.9894, 0.9866, 0.6737], ["O", 0.223, 0.0727, 0.6091], ["O", 0.9439, 0.0847, 0.6567], ["O", 0.0844, 0.3441, 0.7825], ["Si", 0.8076, 0.3722, 0.8825], ["O", 0.82, 0.7052, 0.9593], ["O", 0.8021, 0.9173, 0.7654], ["Si", 0.6731, 0.0452, 0.8857], ["O", 0.3, 0.6967, 0.9608], ["O", 0.648, 0.1448, 0.6569], ["O", 0.087, 0.4765, 0.7345], ["O", 0.2443, 0.8788, 0.7798], ["O", 0.0982, 0.4472, 0.9178], ["O", 0.9754, 0.7338, 0.792], ["O", 0.9794, 0.492, 0.9624], ["Zr", 0.529, 0.8271, 0.6966], ["Si", 0.7371, 0.8395, 0.7366], ["O", 0.3328, 0.1978, 0.964], ["Si", 0.4912, 0.2818, 0.8724], ["O", 0.8424, 0.5161, 0.7407], ["O", 0.016, 0.5169, 0.6135], ["O", 0.6765, 0.0057, 0.9177], ["Si", 0.4049, 0.1849, 0.7194], ["Si", 0.3755, 0.9649, 0.7596], ["O", 0.782, 0.2121, 0.8814], ["O", 0.1278, 0.9967, 0.6601], ["O", 0.3862, 0.5186, 0.6492], ["Si", 0.9543, 0.2975, 0.8034], ["O", 0.4095, 0.1986, 0.8446], ["O", 0.3631, 0.908, 0.9243], ["O", 0.5651, 0.7284, 0.7409], ["Si", 0.1498, 0.2212, 0.7098], ["O", 0.4804, 0.4258, 0.876], ["Si", 0.1015, 0.2511, 0.8511], ["O", 0.1109, 0.3091, 0.6864], ["Si", 0.8128, 0.6772, 0.6503], ["Si", 0.2953, 0.3701, 0.6351], ["O", 0.7943, 0.1384, 0.6142], ["Si", 0.3824, 0.9927, 0.8952], ["Zr", 0.0519, 0.8826, 0.9205], ["O", 0.028, 0.0566, 0.7046], ["O", 0.4667, 0.3662, 0.9235], ["Zr", 0.8452, 0.5282, 0.7804], ["O", 0.85, 0.431, 0.9145], ["O", 0.0142, 0.0952, 0.8645], ["O", 0.51, 0.9933, 0.8783], ["O", 0.6075, 0.3123, 0.9639], ["O", 0.3875, 0.0611, 0.6481], ["O", 0.6591, 0.3501, 0.872], ["O", 0.8759, 0.822, 0.6704], ["Si", 0.217, 0.4956, 0.8938], ["O", 0.1566, 0.6183, 0.659], ["O", 0.5027, 0.1047, 0.7746], ["Zr", 0.0966, 0.6974, 0.8674], ["O", 0.3672, 0.5397, 0.9079], ["O", 0.1741, 0.7942, 0.6168], ["O", 0.6294, 0.6403, 0.9167], ["O", 0.129, 0.3185, 0.6328], ["O", 0.6435, 0.3904, 0.7879], ["O", 0.4882, 0.2945, 0.7439], ["Zr", 0.1579, 0.591, 0.6992], ["Si", 0.1302, 0.8425, 0.8041], ["O", 0.4291, 0.1576, 0.896], ["O", 0.3343, 0.0279, 0.733], ["O", 0.8614, 0.8747, 0.9185], ["O", 0.4218, 0.8505, 0.7504], ["O", 0.1568, 0.2861, 0.9608], ["O", 0.1617, 0.0909, 0.9203], ["O", 0.7173, 0.9502, 0.8682], ["O", 0.4606, 0.953, 0.6889], ["O", 0.8121, 0.7539, 0.728], ["O", 0.5571, 0.7896, 0.658], ["Si", 0.5021, 0.0928, 0.672], ["O", 0.1794, 0.3606, 0.8755], ["Si", 0.7396, 0.7565, 0.9383], ["Si", 0.4505, 0.7267, 0.7631], ["Si", 0.4873, 0.4989, 0.9057], ["O", 0.292, 0.2171, 0.7053], ["O", 0.8466, 0.5808, 0.6703], ["O", 0.511, 0.2051, 0.6945], ["Zr", 0.889, 0.6484, 0.7097], ["Si", 0.5342, 0.6558, 0.6412], ["O", 0.82, 0.8559, 0.8278], ["Si", 0.4878, 0.3451, 0.955], ["O", 0.3349, 0.3736, 0.6027], ["O", 0.6451, 0.6105, 0.6514], ["O", 0.3513, 0.6575, 0.7054], ["O", 0.0878, 0.7173, 0.7098], ["O", 0.8258, 0.1373, 0.8003]]}, "definitions": "The barrier for holes is the channel's valence edge less the insulator's, and that for electrons is the insulator's conduction edge less the channel's. By our own rule, the glass's valence edge passes over one filled level for every 20 anions, which in oxides usually puts it 0.2 to 0.7 eV under the highest, and with nitrogen can put it further. Its conduction edge passes over up to as many empty levels that are spread over fewer than ten atoms.", "run_times": ["r²SCAN and HSE06 on the channel's crystal (4 atoms): 11 s on 16 vCPUs (Intel Xeon).", "melt, quench and vibrations of the glass with PET-MAD, 6 runs (105 atoms): 2,096 to 2,919 s each on 4 vCPUs (AMD EPYC).", "r²SCAN relaxation of the glass in the DFT code, 6 runs (105 atoms): 147 to 298 s each on 16 vCPUs (AMD EPYC, Intel Xeon).", "levels of the glass in the DFT code, once with HSE06 and twice with dielectric-dependent PBE0, 6 runs (105 atoms): 172 to 448 s each on 16 vCPUs (AMD EPYC, Intel Xeon).", "melt and quench of the insulator on the channel with PET-MAD, 10 runs (297 atoms): 1,049 to 2,333 s each on 16 vCPUs (AMD EPYC, Intel Xeon).", "r²SCAN relaxation of the stack in the DFT code, 10 runs (387 atoms): 386 to 606 s each on 16 vCPUs (AMD EPYC, Intel Xeon)."]}